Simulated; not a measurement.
{"formula": "GeNb2Te4", "space_group": "P2_1/c", "property": "point defect", "of": {"defect": "interstitial H"}, "method": {"name": "r²SCAN+rVV10 supercell at one k-point, searched from several starting structures in PBEsol, corrected for its size, and set against HSE06's band edges", "program": "VASP 6.6.1, with our DFT code for the band edges and the permittivity, and pydefect 0.10.1 for the correction", "known_error": "Hydrogen's levels were 0.07 eV from measured ones on average in eight semiconductors; formation energies were 0.5 eV off for Schottky and Frenkel pairs, nearly all in halides, and a like calculation of neutral oxygen vacancies was 0.8 eV off; those tests had no host whose gap r²SCAN closes."}, "notes": ["H₂ is taken as no richer than at 1000 K and 1 bar, and all else is at 0 K."], "caution": "Some of these results are doubtful; see the notes after them.", "structure": {"cell": {"a": 6.483, "b": 7.947, "c": 15.053, "beta": 107.4}, "sites": [["Ge", "4e", 0.25, 0.1253, 0.2495], ["Nb", "4e", 0.144, 0.715, 0.7499], ["Nb", "4e", 0.3558, 0.0344, 0.7503], ["Te", "4e", 0.0564, 0.011, 0.3813], ["Te", "4e", 0.1266, 0.5112, 0.3819], ["Te", "4e", 0.3733, 0.7387, 0.1185], ["Te", "4e", 0.4447, 0.241, 0.1182]], "relaxed_in": "r²SCAN+rVV10", "starting_structure": "a calculated one from the Materials Project"}, "values": {"host_band_gap_eV": 0.24, "stable_charges": [1, 0], "transition_levels": [{"charges": "+1/0", "above_valence_band_eV": 0.04, "below_conduction_band_eV": 0.2}], "formation_energy_with_fermi_level_at_valence_band_top_eV": {"+1": 1.64, "0": 1.68, "-1": 2.07}, "formation_energy_with_fermi_level_in_mid_gap_eV": 1.68, "growth_for_these_energies": {"favours_the_defect": "most", "chemical_potentials_from_elements_at_0_K_eV": {"H": -0.71}, "in_equilibrium_with": ["H₂ gas at 1000 K and 1 bar"]}, "unpaired_electrons": {"+1": 0, "0": 1}}, "ground_state": {"method": "r²SCAN+rVV10", "program": "our DFT code", "energy_above_hull_meV_per_atom": 0, "magnetic_order": "none"}, "notes_on_the_results": {"notes": ["Charges from +1 to −1 were calculated, in a supercell of 56 atoms whose images lie 10.3 Å apart. There, at one mean-value k-point, away from Γ, VASP relaxed 15 defect structures with PBEsol, and then, with r²SCAN+rVV10, the best at each charge that the defect held. A relaxation stops, often at its first step in the second functional, once it is predicted to gain under 4 meV more in the first or 8 meV in the second, and that gain is counted. One that runs out of steps may have up to 50 meV left. The size correction (after Kumagai and Oba) uses a static permittivity of 10 to 24 by axis, from our DFT code's perturbation theory with r²SCAN. That functional gives this crystal a direct gap of only 0.33 eV, so the permittivity is a rough one, from a coarse k-mesh that avoids the points of high symmetry.", "Aligned by the mean electrostatic potential, HSE06's valence-band top lies 0.07 eV below r²SCAN+rVV10's, and its conduction-band bottom 0.06 eV above r²SCAN+rVV10's, whose gap is 0.10 eV with the supercell's settings. Spin–orbit coupling is left out, and may narrow that gap by up to a few tenths of an eV. Unless it is said below, a deep level stays put while those edges move, so its depth changes by that edge's shift.", "No negative state was found to be stable in the gap (though the crossing (0/−1) lies only 0.15 eV inside the conduction band).", "At a charge of +1, it has 1 Nb at 1.85 Å and 2 Te at 2.15 to 2.18 Å. At a charge of 0, with one unpaired electron and 58% of the atoms' spin on six Nb, it has 1 Ge at 1.75 Å and 2 Nb at 1.94 Å.", "At a charge of −1, where it isn't stable, the last carriers may be the band's own, which only so small a cell holds near the defect. The level (+1/0) lies inside r²SCAN's own valence band, and would leave the gap if it moved with that edge to HSE06's. The level (+1/0) lies so near the valence-band top that the charge +1 may not be stable. Only its likeliest places were calculated, so a lower one may have been missed. Only the nearest neighbours are listed, so longer bonds may be left out.", "The remaining notes are on the crystal's structure and ground state.", "The ground state's band edges weren't searched for again with spin–orbit coupling, so its gap with that may be too wide.", "In r²SCAN+rVV10, a gap as narrow as this crystal's is often half the real one, or less."]}, "run_times": {"this_property": ["Our DFT code, r²SCAN single point, 2 runs (28 atoms): 11 s (18 k-points) and 24 s (60 k-points) on 16 vCPUs.", "Our DFT code, r²SCAN single point with band energies, 2 runs (28 atoms, 36 k-points): 84 s (bands at 14 k-points) and 2.0 min (bands at 92 k-points) on 4 vCPUs (Intel Xeon).", "Our DFT code, HSE06 single point with band energies, 2 runs (28 atoms, 16 k-points): 5.4 min (bands at 1 k-point) and 6.4 min (bands at 5 k-points) on 32 vCPUs (AMD EPYC).", "Our DFT code, HSE06 single point (28 atoms, 16 k-points): 6.3 min on 32 vCPUs (AMD EPYC).", "Our DFT code, r²SCAN single point with band energies (28 atoms, 30 k-points, bands at 4 k-points): 15 s on 16 vCPUs (AMD EPYC).", "Our DFT code, r²SCAN DFPT permittivity and Born charges with their ground state (28 atoms, 18 k-points): 22 min on 16 vCPUs (AMD EPYC).", "Our DFT code, r²SCAN DFPT Γ-point phonons with their ground state (28 atoms, 18 k-points): 3.6 h on 16 vCPUs (AMD EPYC).", "pydefect, finite-size charge corrections, 15 runs: 2 to 3 s each on 4 vCPUs (AMD EPYC), summing to 37 s.", "Its runs, timed or not, include those on the perfect crystal, and any on an element, but not those behind its hull of competing phases."]}}